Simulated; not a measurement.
{"formula": "Fe2SiO4", "space_group": "R-3", "property": "relaxed structure and formation energy", "method": {"name": "r²SCAN+U (U = 2.5 eV on Fe)", "program": "dft", "known_error": "On oxides and halides with a U in our tests, it missed measured formation enthalpies by 0.03 eV per atom and volumes by 1% on average. Its competing phases and elements may have used any of our builds. Put on one zero, their energies agreed within 0.13 meV per atom in nine of ten, but about one magnetic run in fifty ended in another state."}, "notes": ["A learned potential took the relaxation's first steps, and DFT finished it. No distortion of lower symmetry was looked for, except any that an order of spins or orbitals brings, so the crystal may be unstable against one.", "The hull is built from a list of measured and predicted phases of these elements, in the same method. Most of those were relaxed by a learned potential and then loosely by DFT, which in a few left the potential's cell as it was.", "The energies of the metals with a U, and of O₂, F₂ and Cl₂, each have a shift that is fitted to measured formation enthalpies.", "A label such as Fe1 counts that element's sites, in the structure's order.", "The measured crystal that matches it was made under high pressure, and may be only metastable at normal pressure.", "The formation energy is relative to Fe's fitted energy, diamond Si and O₂'s fitted energy.", "A real form can lie above another if it is made at high pressure or temperature. DFT can also misrank two forms, as r²SCAN puts rutile above anatase, and hcp Co above bcc.", "Its gap is called direct or indirect in the zone of the magnetic cell, which is twice as large as the crystal's primitive cell and folds its bands.", "In our tests on oxides, the gap in r²SCAN with a U missed measured ones by 0.5 eV on average, and was about as often too wide as too narrow.", "r²SCAN+U can choose the wrong magnetic order, or give one to a crystal that really has none.", "With a U, an order of the d orbitals can distort a crystal far more than it really does."], "caution": "Some of these results are doubtful; see the notes after them.", "structure": {"cell": {"a": 5.819, "c": 14.362}, "sites": [["Fe", "3a", 0, 0, 0], ["Fe", "9d", 0.5, 0, 0.5], ["Si", "6c", 0, 0, 0.375], ["O", "6c", 0, 0, 0.2604], ["O", "18f", 0.0243, 0.5063, 0.2529]], "relaxed_in": "r²SCAN+U (U = 2.5 eV on Fe)", "before_relaxation": {"source": "a measured one from the Crystallography Open Database", "space_group": "Fd-3m", "origin_choice": 2, "cell": {"a": 8.237}, "sites": [["Fe", "16c", 0, 0, 0], ["Si", "8b", 0.375, 0.375, 0.375], ["O", "32e", 0.2592, 0.2592, 0.2592]]}}, "values": {"formation_energy_eV_per_atom": -2.187, "energy_above_hull_meV_per_atom": 16, "band_gap_eV": 2.61, "gap_is_direct": false, "least_direct_gap_eV": 2.7, "density_g_per_cm3": 4.82, "volume_Å3_per_atom": 10.03, "magnetic_order": "antiferromagnetic", "kind_of_order_is_decided_in_this_method": true, "net_moment_μB_per_formula_unit": 0.0, "dimensions_of_bonding": 3, "is_polar": false, "nearest_neighbours_Å": {"Si–O": 1.65, "Fe–O": 2.12}, "neighbours": {"Fe1": "6 O at 2.14 Å [FeO₆ octahedron, angles 86 to 94°]", "Fe2": "6 O (2 at 2.12, 2 at 2.15 and 2 at 2.16 Å) and 6 Fe (4 at 2.91 and 2 at 2.92 Å) [FeO₆ octahedron, angles 85 to 95°]", "Si": "4 O at 1.65 Å [SiO₄ tetrahedron]", "O1": "1 Si at 1.65 Å and 3 Fe at 2.15 Å", "O2": "1 Si at 1.65 Å and 3 Fe (1 at 2.12, 1 at 2.14 and 1 at 2.16 Å)"}, "shortest_distances_of_other_pairs_Å": {"Fe–Si": 3.41, "Si–Si": 3.57}, "lowest_mixture_of_other_formulas": [{"formula": "FeSiO3", "space_group": "P2_1/c", "share_of_atoms": 0.714, "formation_energy_eV_per_atom": -2.478, "structure_is_from": "the Materials Project"}, {"formula": "Fe3O4", "space_group": "Imma", "share_of_atoms": 0.25, "formation_energy_eV_per_atom": -1.65, "structure_is_from": "the Materials Project"}, {"formula": "Fe", "share_of_atoms": 0.036}], "energy_above_that_mixture_meV_per_atom": -5}, "measured": ["Measured at 293 K, in space group Fd-3m: a = 8.237 Å (Yamanaka, Physics and Chemistry of Minerals, 1986; COD 9005822). That crystal was made under high pressure. The relaxed volume is 0.5% larger. The relaxed crystal is less symmetric than the measured one: its cell's shape differs by strains of up to 0.5%, and its atoms are displaced by up to 0.03 Å.", "The measured enthalpy of formation is −2.179 eV per atom, by fitting phase equilibria and calorimetry, taken here to be of the form with space group Fd-3m (assessed by Holland and Powell, 2011). A value from equilibria is for the temperatures at which they were measured, unless it has been carried over to 298 K.", "The measured Néel temperature is 11.8 K, from a heat capacity peak (quoted by Piekarz et al., arXiv:1007.2340, 2010).", "The measured bulk modulus is 204.5 GPa, by ultrasonic interferometry, on a polycrystal (Liu et al., High Pressure Research, 2008).", "The measured isotropic shear modulus is 73.6 GPa, by ultrasonic interferometry, on a polycrystal (Liu et al., High Pressure Research, 2008).", "The measured heat capacity is 18.73 J/(K·mol of atoms), at 298 K, by calorimetry (Yong et al., Physics and Chemistry of Minerals, 2007).", "The measured standard entropy is 20.03 J/(K·mol of atoms), at 298 K, from heat capacities above 5 K (Yong et al., Physics and Chemistry of Minerals, 2007).", "A measured enthalpy of formation is usually for about 298 K, and from the elements in their standard states. It includes zero-point motion and the heat that the compound and its elements take up from 0 K, which a calculated formation energy leaves out.", "Measured on Fe2SiO4 (fayalite, Pnma): density 4.32 g/cm³.", "Measured on Fe2SiO4 (olivine, Pnma): density 4.39 g/cm³ (298 K).", "Measured on Fe2SiO4 (fayalite, Pnma): density 4.34 g/cm³.", "Measured on Fe2SiO4 (Pnma): formation enthalpy -1479.4 kJ/mol (298.15 K).", "Measured on Fe2SiO4 (orthorhombic, Pnma): formation enthalpy -1480 kJ/mol.", "Measured on Fe2SiO4 (Pnma): volume 10.78 Å³/atom (296 K, diffraction).", "Measured on Fe2SiO4 (Pnma): volume 10.98 Å³/atom (diffraction).", "Measured on Fe2SiO4 (Pnma): volume 11.01 Å³/atom (diffraction)."], "notes_on_the_results": {"notes": ["The crystal's structure is within 0.1 Å of space group Fd-3m.", "The crystal's relaxation began in space group Fd-3m with 14 atoms in the primitive cell, and didn't keep that symmetry.", "Through its 6 O, each Fe shares edges with 6 Fe, and corners with 6 Si. Through its 4 O, Si shares corners with 12 Fe.", "The crystal lies 16 meV per atom above another structure of this formula, a measured one (COD 9000469) in space group Pnma. That structure has a formation energy of −2.203 eV per atom and 11.1 Å³ per atom, and is listed with 28 atoms in its primitive cell. On its own mesh of k-points, that structure's gap is 2.5 eV in r²SCAN+U (a full calculation may find another magnetic order, and a gap that differs by about 1 eV).", "The lowest calculated mixture of competing phases rests on the fitted energy of Fe, with which that metal's compounds are usually off by 0.1 eV for each of its atoms, and seldom by over 0.3. Alloys and other metal-rich compounds of Fe are left out in r²SCAN+U, and one of them might lower the mixture.", "Occupations of the d shells' natural orbitals, out of 1 for each spin, with U = 2.5 eV on Fe: Fe1, majority 1.00 × 2, 0.99 × 3 and minority 0.97, 0.11 × 2, 0.03 × 2; Fe2, majority 1.00 × 3, 0.99 × 2 and minority 0.97, 0.12, 0.10, 0.05, 0.04.", "The electrons with a U may settle in several states, and this is the lowest that a search found in this cell. The orbitals with a U have less symmetry than the starting structure, and the atoms were free to follow."]}, "run_times": {"relaxation_and_ground_state": ["r²SCAN+U single point, 13 runs: from 5 s (14 atoms, 4×4×4 k-mesh, light settings) to 27 s (14 atoms, 4×4×4 k-mesh, spin-polarised, light settings) on 4 vCPUs (AMD EPYC), summing to 3.1 min.", "r²SCAN+U single point, 4 runs (28 atoms, 32 k-points, spin-polarised, light settings): 17 to 20 s each on 16 vCPUs (AMD EPYC), summing to 75 s.", "r²SCAN+U search for the lowest filling of the orbitals, 3 runs (16 k-points, spin-polarised, light settings): from 21 s (28 atoms) to 2.3 min (14 atoms) on 4 vCPUs (AMD EPYC), summing to 4.0 min.", "r²SCAN+U relaxation (14 atoms, 4×4×4 k-mesh, spin-polarised, 6 steps): 24 s on 4 vCPUs (AMD EPYC).", "r²SCAN+U relaxation, 7 runs (spin-polarised): from 14 s (14 atoms, 320 k-points, 2 steps) to 56 s (28 atoms, 196 k-points, 5 steps) on 16 vCPUs (AMD EPYC), summing to 3.3 min.", "r²SCAN+U single point with band energies, 2 runs (28 atoms, 196 k-points, spin-polarised): 29 s (bands at 25 k-points) and 46 s (bands at 51 k-points) on 16 vCPUs (AMD EPYC).", "Together these used 2.0 vCPU-hours."]}}